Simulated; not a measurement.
{"formula": "Y4AgZnAl2", "space_group": "R-3m", "property": "electric field gradients and quadrupole couplings", "method": {"name": "r²SCAN", "program": "dft", "known_error": "In our tests on 74 crystals, 83 quadrupole couplings of various elements lay typically 10% from the measured ones, and within 25% four times in five, though small ones can be far off."}, "notes": ["The gradients are for atoms at rest. Vzz is the tensor's principal value of largest size. A coupling is the size of eQVzz/h, for the isotope's tabulated quadrupole moment Q (Stone, IAEA, INDC(NDS)-0833, 2021). A site's number counts its element's sites in the structure's order."], "caution": "Some of these results are doubtful; see the notes after them.", "values": {"sites": {"Y1": {"Vzz_1e21_V_per_m2": -0.63, "asymmetry": 0.0}, "Y2": {"Vzz_1e21_V_per_m2": 0.43, "asymmetry": 0.0}, "Ag": {"Vzz_1e21_V_per_m2": 0.37, "asymmetry": 0.0}, "Zn": {"Vzz_1e21_V_per_m2": -0.24, "asymmetry": 0.0, "isotope": "67Zn", "quadrupole_coupling_size_MHz": 0.714, "highest_NQR_line_MHz": 0.214}, "Al": {"Vzz_1e21_V_per_m2": -0.05, "asymmetry": 0.0, "Vzz_axis": "along c (towards a neighbouring Y)", "isotope": "27Al", "quadrupole_coupling_size_MHz": 0.186, "highest_NQR_line_MHz": 0.056}}}, "structure": {"cell": {"a": 5.116, "c": 25.038}, "sites": [["Y", "6c", 0, 0, 0.1261], ["Y", "6c", 0, 0, 0.3761], ["Ag", "3a", 0, 0, 0], ["Zn", "3b", 0, 0, 0.5], ["Al", "6c", 0, 0, 0.2504]], "relaxed_in": "r²SCAN", "starting_structure": "a calculated one from the Alexandria database"}, "ground_state": {"method": "r²SCAN", "program": "dft", "energy_above_hull_meV_per_atom": 17, "magnetic_order": "none"}, "notes_on_the_results": {"notes": ["By Löwdin's projections, Al's p orbital along the axis of Vzz holds 0.93 electrons, and the two across it 0.93 each on average. These counts move charge from anions to cations, so they compare only between sites with like neighbours, and to about 0.03 electron. In our tests an imbalance of under 0.2 electron followed the gradient poorly.", "At Y1, Y2, Ag and Zn, a coarser mesh of k-points may change the gradient by up to a quarter, or by 0.04 × 10²¹ V/m² where it is small."]}, "run_times": {"this_property": ["r²SCAN single point with electric field gradients, 2 runs (8 atoms): 9 s (1,323 k-points) and 10 s (2,048 k-points) on 16 vCPUs (AMD EPYC).", "r²SCAN single point (8 atoms, 500 k-points): 11 s on 4 vCPUs (AMD EPYC).", "Together these used 5.8 vCPU-minutes."]}}